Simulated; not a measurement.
{"formula": "NaScF4", "space_group": "P3_1", "property": "spontaneous polarisation and its reversal", "method": {"name": "r²SCAN, by the Berry phase along a path from a relaxed non-polar structure, at 0 K", "program": "The DFT code, with our own scripts for that structure, the path, the branch and the barrier", "known_error": "In our tests on 22 ferroelectric phases, the polarisation at 0 K was typically 28% from the one measured at finite temperature and usually too high, by half or more in all five with barriers under 5 meV per atom. At worst it was 6.6 times the measured one in SrBi₂Ta₂O₉ and 3.5 times in Sn₂P₂S₆, or 1.9 and 2.3 times other published values, which we took up only after seeing those misses. No measurement tests the barrier or the field."}, "notes": ["The polarisation is the change from the reference, a non-polar structure halfway to the reversed crystal, on the one branch that the Berry phase follows over 6 points of a path from there to the crystal, which are interpolated and not relaxed. It is the charge that this route carries, and one that moves other atoms, or turns whole molecules, can give another size or the opposite sign.", "The reference was relaxed with its symmetry held, and is given with its own axes, origin and order of sites.", "The reference is the top of the path. Another route could be easier.", "The ideal field comes from the path's steepest slope of the energy against the polarisation, with the whole crystal turning over at once. Real crystals switch at far lower fields, by moving the walls between domains, if they don't break down first.", "Of six far references that were found, DFT was given only the one that a learned potential, PET-OMat, chose after relaxing each itself. No value here is the potential's.", "References were sought only in the crystal's primitive cell. An antipolar order that needs a larger cell wasn't tried, and could lie far lower, even below the crystal.", "The remaining notes are on the crystal's structure and ground state.", "The gap of a halide in r²SCAN is typically 25 to 35% too narrow, by our tests."], "caution": "Some of these results are doubtful; see the notes after them.", "structure": {"cell": {"a": 7.469, "c": 9.236}, "sites": [["Na", "3a", 0.0077, 0.1711, 0], ["Na", "3a", 0.1621, 0.499, 0.6997], ["Sc", "3a", 0.0339, 0.6934, 0.0247], ["Sc", "3a", 0.5002, 0.1514, 0.0307], ["F", "3a", 0.018, 0.241, 0.2468], ["F", "3a", 0.1451, 0.462, 0.4539], ["F", "3a", 0.1659, 0.5308, 0.9488], ["F", "3a", 0.1761, 0.0394, 0.4133], ["F", "3a", 0.3423, 0.2554, 0.1505], ["F", "3a", 0.3757, 0.3668, 0.5901], ["F", "3a", 0.498, 0.3708, 0.8939], ["F", "3a", 0.6017, 0.3947, 0.374]], "relaxed_in": "r²SCAN", "starting_structure": "a calculated one from the Materials Cloud three-dimensional crystals database, as copied in the data set Massive Atomic Diversity"}, "values": {"spontaneous_polarisation_μC_per_cm2": 4.0, "switching_barrier_upper_bound_meV_per_atom": 2.2, "polar_well_depth_upper_bound_meV_per_atom": 2.2, "ideal_switching_field_upper_bound_MV_per_cm": 11.4, "its_components_along_the_axes_μC_per_cm2": {"c": -4.0}, "quanta_between_branches_μC_per_cm2": {"c": 33.2}, "shifts_along_the_polarisation_Å": {"Na1": 0.1, "Na2": 0.14, "Sc1": 0.05, "Sc2": -0.01, "F1": 0.09, "F2": 0.14, "F3": 0.19, "F4": 0.1, "F5": -0.08, "F6": -0.06, "F7": -0.28, "F8": -0.1}, "reference_band_gap_eV": 6.79, "reference_energy_above_the_crystal_meV_per_atom": 2.2, "reference_structure": {"space_group": "P3_121", "cell": {"a": 7.502, "c": 9.241}, "sites": [["Na", "6c", 0.1648, 0.5036, 0.3145], ["Sc", "3a", 0.1758, 0, "1/3"], ["Sc", "3a", 0.6363, 0, "1/3"], ["F", "3a", 0.9056, 0, "1/3"], ["F", "3b", 0.8026, 0, "5/6"], ["F", "6c", 0.0532, 0.7316, 0.4458], ["F", "6c", 0.1042, 0.4603, 0.5603], ["F", "6c", 0.1955, 0.4948, 0.0609]]}}, "ground_state": {"method": "r²SCAN", "program": "dft", "energy_above_hull_meV_per_atom": 6, "magnetic_order": "none"}, "notes_on_the_results": {"notes": ["The shifts of the crystal's sites run from the reference to the crystal, and are measured from the mean of the F atoms. The largest shift in any direction is 0.41 Å, of F.", "The path has a gap at every point that was calculated.", "The search went on to far references, which take a large shear, or a shift of over 1.2 Å for some atom or 0.56 Å as a root mean square, but any that DFT was given couldn't be relaxed, or changed too far as it relaxed.", "The remaining notes are on the crystal's structure and ground state.", "The crystal lies 6 meV per atom above another structure of this formula, in space group P3_1 too but with its atoms arranged differently."]}, "run_times": {"this_property": ["r²SCAN relaxation, 3 runs (36 atoms): from 11 s (3×3×3 k-mesh, 2 steps) to 40 s (3×3×3 k-mesh, 16 steps) on 16 vCPUs (AMD EPYC), summing to 63 s.", "r²SCAN single point, 2 runs (36 atoms): 14 s (100 k-points) and 19 s (81 k-points) on 16 vCPUs (AMD EPYC).", "r²SCAN single point with band energies (36 atoms, 18 k-points, bands at 24 k-points): 21 s on 16 vCPUs (AMD EPYC).", "r²SCAN single point with band energies, 2 runs (36 atoms, 18 k-points): 18 s (bands at 3 k-points) and 20 s (bands at 7 k-points) on 4 vCPUs (AMD EPYC).", "r²SCAN single point with Berry-phase polarisation (36 atoms, 48 k-points): 22 s on 4 vCPUs (AMD EPYC).", "r²SCAN single point with Berry-phase polarisation, 5 runs (36 atoms, 48 k-points): 8 to 12 s each on 16 vCPUs (AMD EPYC), summing to 52 s.", "The learned potential PET-OMat, screening of polarisation-switching paths (36 atoms, 6 paths): 87 s on 4 vCPUs (AMD EPYC).", "Together these used 55 vCPU-minutes."]}}